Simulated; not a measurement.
{"formula": "RuIn3", "space_group": "P4_2/mnm", "property": "core-level binding energy in X-ray photoemission", "of": {"line": "In 3d5/2"}, "method": {"name": "HSE06 without the valence electrons' spin–orbit coupling, with a core electron taken out of one atom in a supercell of 32 atoms, and the valence electrons relaxed (ΔSCF)", "program": "dft", "known_error": "In our tests without moments, this calculation in HSE06 put 15 measured lines of elements past Ti too low by 0.4 to 2.8 eV, so only differences between one element's crystals should be set against measurements."}, "notes": ["The hole leaves the supercell charged. The DFT code adds 0.11 eV for its periodic images, with the electrons' permittivity of 21.6 to 21.7 that it gives in r²SCAN.", "Counted from the valence band's top, an energy tells as much of that top as of the atom's charge, and a spectrum that is counted from the Fermi level would lie higher.", "The sites of In are numbered as the structure lists them, and a value without a site is the mean over its atoms.", "The energies are the calculation's own, with no measured line to set their scale. In the supercell, the DFT code's search for a lower state of the electrons was off. Satellites, vibrations and surfaces are left out.", "The remaining notes are on the crystal's structure and ground state.", "In an intermetallic compound, boride, carbide or silicide of a transition metal, the gap in r²SCAN can be too wide as well as too narrow."], "structure": {"cell": {"a": 7.022, "c": 7.297}, "sites": [["Ru", "4f", 0.156, 0.156, 0], ["In", "4c", 0, 0.5, 0], ["In", "8j", 0.3448, 0.3448, 0.2636]], "relaxed_in": "r²SCAN", "starting_structure": "a calculated one from the Materials Project"}, "values": {"binding_energy_from_the_valence_band_top_eV": 441.16, "binding_energy_from_the_valence_band_top_by_site_eV": {"In1": 441.29, "In2": 441.1}, "counted_from": "the valence band's top"}, "ground_state": {"method": "r²SCAN", "program": "dft", "energy_above_hull_meV_per_atom": 0, "magnetic_order": "none"}, "notes_on_the_results": {"notes": ["The same calculation in plain r²SCAN gives a mean of 443.63 eV. Part of that difference is the core's own, and alike in all of the element's crystals.", "The energies include +0.08 eV, by which a finer search of the k-points moves their zero in the ground state's own functional.", "The remaining notes are on the crystal's structure and ground state.", "The crystal's relaxation began in space group P-4n2 with 16 atoms in the primitive cell, and ended within 0.03 Å of the higher symmetry of space group P4_2/mnm."]}, "run_times": {"this_property": ["HSE06 single point (16 atoms, 32 k-points): 25 s on 16 vCPUs (AMD EPYC).", "r²SCAN DFPT permittivity and Born charges with their ground state (16 atoms, 5×5×5 k-mesh, 5×5×5 k-mesh for the density and further k-points of its own for the field's response): 21 s on 16 vCPUs (AMD EPYC).", "pydefect, image-charge correction: 1 s on 4 vCPUs (Intel Xeon).", "HSE06 ΔSCF core-level binding energy from a ground state and a spin-polarised core-hole run, 2 runs (32 atoms, 16 k-points): 14 to 15 min each on 32 vCPUs (AMD EPYC).", "r²SCAN single point (16 atoms, 32 k-points): 11 s on 4 vCPUs (AMD EPYC).", "r²SCAN ΔSCF core-level binding energy from a ground state and a spin-polarised core-hole run, 2 runs (32 atoms, 16 k-points): 50 to 54 s each on 16 vCPUs (AMD EPYC).", "Together these used 17 vCPU-hours."]}}